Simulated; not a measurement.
{"formula": "Na2Te", "space_group": "Fm-3m", "property": "refractive index and optical absorption", "method": {"name": "r²SCAN+rVV10 by independent particles, moved to HSE06's gap, without excitons, local fields, phonons or spin–orbit coupling", "program": "dft", "known_error": "In our tests on 54 crystals with direct gaps over 1.2 eV, it missed the refractive index measured below the gap by 3% on average, while Abbe numbers were about a quarter too high, and absorption near the edge was often only half the measured."}, "notes": ["The onsets share the error of HSE06's gap. In our tests on 150 semiconductors to which it gave 1 to 4 eV, HSE06 missed the measured gap by 0.3 eV on average, and was up to about 1 eV too narrow in ionic ones.", "The remaining notes are on the crystal's structure and ground state.", "The gap in r²SCAN+rVV10 is typically 20 to 30% too narrow, by our tests.", "With spin–orbit coupling a gap in r²SCAN+rVV10 is usually too narrow, so it needn't be nearer the real one than the gap without."], "caution": "Some of these results are doubtful; see the notes after them.", "values": {"refractive_index_at_long_wavelengths": 2.03, "electronic_permittivity": 4.13, "refractive_index_at_589_nm": 2.16, "abbe_number": 9.7, "onset_of_direct_absorption_at_1_per_μm_eV": 2.95, "onset_above_band_gap_eV": 0.02, "onset_of_direct_absorption_at_10_per_μm_eV": 3.85, "direct_absorption_at_589_nm_per_μm": 0, "efficiency_of_an_ideal_solar_cell_0.5_μm_thick_by_direct_absorption_percent": 5.1}, "structure": {"cell": {"a": 7.24}, "sites": [["Na", "8c", 0.25, 0.25, 0.25], ["Te", "4a", 0, 0, 0]], "relaxed_in": "r²SCAN+rVV10", "starting_structure": "a measured one from the Crystallography Open Database"}, "ground_state": {"method": "r²SCAN+rVV10", "program": "dft", "energy_above_hull_meV_per_atom": 0, "magnetic_order": "none"}, "notes_on_the_results": {"notes": ["Every transition is moved up by 0.29 eV, which makes the least direct gap 2.93 eV, as in HSE06. That is also its band gap.", "The transition across r²SCAN+rVV10's least direct gap, at Γ, is allowed: its Kane energy 2|p|²/m is 8.57 eV, as a mean over polarisations. That is summed over the 3 transitions within about 0.03 eV of the lowest.", "Up to 10 eV, the mean ε₂, smoothed, has peaks of 8.7 at 4.8 eV and 8.5 at 6.2 eV.", "Sunlight (AM1.5G) offers 2.3 mA/cm² above the band gap of 2.93 eV, of which a film 500 nm thick on a mirror, with no reflection at its front, absorbs 2.1. With only the radiative loss of a perfect absorber with that gap, a film's efficiency would be 5.1%.", "Spin–orbit coupling, which is left out, narrows the least direct gap by 0.26 eV, and may move the onsets by as much. The Abbe number would be lower, with the edge so near to blue light.", "The remaining notes are on the crystal's structure and ground state.", "Learned potentials relaxed some other structures of this formula and put them higher, and DFT didn't calculate them, so one may still be lower."]}, "run_times": {"this_property": ["HSE06 single point with band energies (3 atoms, 5×5×5 k-mesh, bands at 2 k-points): 5 s on 16 vCPUs (AMD EPYC).", "r²SCAN+rVV10 single point with independent-particle optics, 2 runs (3 atoms, 6×6×6 k-mesh): 4 s (1 k-point for the optics, 8 empty bands) and 7 s (18 empty bands) on 4 vCPUs (AMD EPYC).", "Together these used 2.1 vCPU-minutes."]}}